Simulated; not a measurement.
{"formula": "Ge3Te2Se", "space_group": "P3m1", "property": "band gap under pressure", "method": {"name": "r²SCAN+rVV10, from cells of slightly less and more volume with the shape and atoms relaxed, at 0 K", "program": "dft", "known_error": "In our tests of r²SCAN on nine mostly stiff crystals without moments, the gap's dE/d ln V was on average 1.0 eV from the measured one and its dE/dP 7 meV per GPa, though a soft crystal's error per GPa can be many times that."}, "notes": ["The slopes leave out spin–orbit coupling, which can change them.", "The remaining notes are on the crystal's structure and ground state.", "Without spin–orbit coupling, a narrow gap in r²SCAN+rVV10 of a compound of Sb, Te, Hg or Tl can be too wide as well as too narrow.", "With spin–orbit coupling a gap in r²SCAN+rVV10 is usually too narrow, so it needn't be nearer the real one than the gap without."], "caution": "Some of these results are doubtful; see the notes after them.", "values": {"gap_slope_with_pressure_meV_per_GPa": -13.9, "gap_slope_with_log_volume_eV": 0.48, "least_direct_gap_slope_with_log_volume_eV": 3.54, "hydrostatic_bulk_modulus_GPa": 34.6}, "structure": {"cell": {"a": 4.093, "c": 10.596}, "sites": [["Ge", "1a", 0, 0, 0], ["Ge", "1b", "1/3", "2/3", 0.309], ["Ge", "1c", "2/3", "1/3", 0.6558], ["Te", "1a", 0, 0, 0.4506], ["Te", "1b", "1/3", "2/3", 0.797], ["Se", "1c", "2/3", "1/3", 0.1179]], "relaxed_in": "r²SCAN+rVV10", "starting_structure": "a calculated one from the Open Quantum Materials Database"}, "ground_state": {"method": "r²SCAN+rVV10", "program": "dft", "energy_above_hull_meV_per_atom": 45, "band_gap_eV": 0.57, "band_gap_with_spin_orbit_eV": 0.42, "magnetic_order": "none"}, "notes_on_the_results": {"notes": ["With 2% less and more volume (steps of 0.02 in ln V), and the shape and atoms relaxed, the pressure changes by +0.75 and −0.64 GPa, which is a bulk modulus of 34.6 GPa. Each 1% of volume changes a by 0.15% and c by 0.70%.", "The r²SCAN+rVV10 gap changes by −10 meV when squeezed and by +9 meV when stretched, so dE/d ln V is 0.48 eV and dE/dP is −13.9 meV per GPa.", "The least direct gap changes by −76 meV when squeezed and by +66 meV when stretched, so its dE/d ln V is 3.54 eV and its dE/dP is −102.2 meV per GPa.", "A slope of under 1 eV in the volume is within the method's error, so even its sign is unsure.", "The remaining notes are on the crystal's structure and ground state.", "Learned potentials relaxed some other structures of this formula and put them higher, and DFT didn't calculate them, so one may still be lower."]}, "run_times": {"this_property": ["r²SCAN+rVV10 relaxation in a fixed cell, 5 runs (6 atoms, 243 k-points): from 5 s (1 step) to 10 s (4 steps) on 16 vCPUs (AMD EPYC), summing to 37 s.", "r²SCAN+rVV10 relaxation in a fixed cell, 2 runs (6 atoms, 243 k-points, 3 steps): 17 to 20 s each on 4 vCPUs (AMD EPYC).", "r²SCAN+rVV10 single point with band energies, 3 runs (6 atoms, 144 k-points, bands at 36 k-points): 12 s each on 4 vCPUs (AMD EPYC), summing to 36 s.", "Together these used 15 vCPU-minutes."]}}